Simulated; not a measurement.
{"formula": "La3YO6", "space_group": "R-3", "property": "point defect", "of": {"defect": "interstitial Y"}, "method": {"name": "HSE06 supercell at one k-point, with the atoms held where r²SCAN left them after a search in PBEsol, and corrected for its size", "program": "VASP 6.6.1, with our DFT code for the band gap and the permittivities, and pydefect 0.10.1 for the correction", "known_error": "This sort of defect wasn't checked systematically, but donors' levels deeper than 0.1 eV were 0.3 eV from measured ones on average, and anion vacancies' 0.5 eV."}, "notes": ["Charges from +3 to +1 were calculated, in a supercell of 60 atoms whose images lie 10.1 Å apart. There, at one mean-value k-point, away from Γ, VASP relaxed nine defect structures with PBEsol, and then, with r²SCAN, the best at each charge that the defect held. A relaxation stops, often at its first step in the second functional, once it is predicted to gain under 4 meV more in the first or 8 meV in the second, and that gain is counted. One that runs out of steps may have up to 50 meV left. The size correction (after Kumagai and Oba) uses a static permittivity of 14.9 to 16.6 by axis.", "Each charge's spin was chosen at a k-point that splits degenerate levels, and in PBEsol unless another came close there, so a higher one may be the true one. Only its likeliest places were calculated, so a lower one may have been missed. Only the nearest neighbours are listed, so longer bonds may be left out.", "The remaining notes are on the crystal's structure and ground state.", "The gap in r²SCAN is typically 20 to 30% too narrow, by our tests."], "caution": "Some of these results are doubtful; see the notes after them.", "values": {"host_band_gap_eV": 5.38, "stable_charges": [3, 2, 1, 0], "further_charges_may_be_stable": true, "transition_levels": [{"charges": "+3/+2", "above_valence_band_eV": 4.08, "below_conduction_band_eV": 1.31}, {"charges": "+2/+1", "above_valence_band_eV": 4.91, "below_conduction_band_eV": 0.47}, {"charges": "+1/0", "above_valence_band_eV": null, "below_conduction_band_eV": null}]}, "structure": {"cell": {"a": 10.145, "c": 11.787}, "sites": [["La", "18f", 0.0384, 0.2661, 0.2089], ["Y", "3a", 0, 0, 0], ["Y", "3b", 0, 0, 0.5], ["O", "18f", 0.0274, 0.1845, 0.8776], ["O", "18f", 0.0303, 0.2121, 0.4056]], "relaxed_in": "r²SCAN", "starting_structure": "a calculated one from the Alexandria database"}, "ground_state": {"method": "r²SCAN", "program": "our DFT code", "energy_above_hull_meV_per_atom": 4, "magnetic_order": "none"}, "notes_on_the_results": {"notes": ["VASP then ran HSE06 on four of the defect's structures and on the perfect cell, with the atoms held. Those are the states that were stable in r²SCAN or might become so, and the hybrid hasn't tested any other charge. The valence-band top is the perfect cell's highest level, moved by r²SCAN's step from its k-point to the true top, and the gap of 5.4 eV is HSE06's by our DFT code.", "As the Fermi level rises through the gap, the defect's charge goes from +3 to +2, then +1, then 0. (+3/+2) lies 4.08 eV above the valence-band top and 1.31 eV below the conduction-band bottom. (+2/+1) lies 4.91 eV above the valence-band top and 0.47 eV below the conduction-band bottom. (+1/0) isn't settled: at a charge of 0, a further electron may well be held like the one before it, but this method can't show by how much. It isn't known whether the defect can turn negative.", "Counting from the valence-band top, the study from r²SCAN's energies, in the same gap, has (+3/+2) at 3.99 eV; (+2/+1) at 4.79 eV; (+1/0) not settled. Not all of that study's levels are settled.", "At a charge of +3, it has 6 O at 2.21 to 2.34 Å. At a charge of +2, with one unpaired electron and 48% of the atoms' spin on one Y, it has 6 O at 2.21 to 2.37 Å. At a charge of +1, with two unpaired electrons and 36% of the atoms' spin on one Y, it has 6 O at 2.20 to 2.37 Å, and one Y atom has moved 0.7 Å away from it.", "Much of the conduction-band bottom lies on La, whose 4f levels r²SCAN misplaces, so the defect's levels are less sure than usual.", "HSE06 often makes so wide a gap too narrow, by a few tenths of an eV or, in the widest, by over 2 eV, so levels may lie further from one edge or both than is given, and one just inside the true gap may be missed.", "The remaining notes are on the crystal's structure and ground state.", "Learned potentials relaxed some other structures of this formula and put them higher, and DFT didn't calculate them, so one may still be lower."]}, "run_times": {"this_property": ["Our DFT code, r²SCAN single point (20 atoms, 32 k-points): 11 s on 4 vCPUs (Intel Xeon 6975P-C).", "Our DFT code, HSE06 single point with band energies (20 atoms, 3×3×3 k-mesh, bands at 1 k-point): 72 s on 16 vCPUs (AMD EPYC).", "Our DFT code, r²SCAN single point with band energies (20 atoms, 54 k-points, bands at 4 k-points): 6 s on 16 vCPUs (AMD EPYC).", "Our DFT code, r²SCAN DFPT Γ-point phonons, permittivity and Born charges with their ground state (20 atoms, 32 k-points, further k-points of its own for the field's response): 32 s on 16 vCPUs (AMD EPYC).", "pydefect, finite-size charge corrections, 23 runs: 2 to 4 s each on 4 vCPUs (AMD EPYC), summing to 55 s.", "Its runs, timed or not, include those on the perfect crystal, and the semilocal search for the defect's structures."]}}